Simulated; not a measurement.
{"property": "adsorption energy", "adsorbate": "XeF2", "adsorbate_name": "xenon difluoride", "adsorbate_formula": "F2Xe", "surface": "bare Al(111)", "series": ["Adsorption of fluorinating gases on bare Al(111), changing the gas", "Adsorption of XeF2 on the close-packed faces of bare metals, changing the metal"], "definition": "The energy of the slab with one adsorbate, less those of the relaxed clean slab and the free adsorbate, so that a negative one means binding. It has no zero-point, thermal or spin–orbit term.", "method": "Plane-wave PAW DFT, with a dipole correction and Gaussian smearing of 0.2 eV, extrapolated to none. r²SCAN+rVV10 relaxed the slabs at a cutoff of 570 eV with a shifted 2×2 mesh, and their energies are single points with a Γ-centred 3×3 mesh. rev-vdW-DF2 and vdW-DF2 each relaxed the lowest structure and its references again, with no search of its own (so a looser form may be lower in it) and with the slab scaled to its own lattice, at 510 eV (570 for vdW-DF2). The free adsorbate is in a box, at Γ with 0.01 eV of smearing. The DFT code's cutoffs are the middle of a smooth edge, and its single points have its search for lower electronic states. The slab's runs have no spin.", "slab": "The slab was cut from the bulk crystal, with 4 atomic layers. The lowest 2 are held at the bulk's places. Its cell has 64 Al, and one adsorbate on one side, which is 0.91 per nm².", "search": "The learned potential PET-MAD with D3 and another learned potential proposed poses from 208 starts and 24 further moves. DFT took a few steps in 6 trials, and went on to relax 3. The search was for the whole molecule, and didn't look for its reactions, whose products may lie much lower. Starts were put in contact, so a barrier may lie between the gas and a structure here.", "known_errors": "Against 21 measured energies of atoms, CH₃, CO and NO on late transition metals, most at a higher coverage than ours, r²SCAN+rVV10 failed our check. It missed them by 0.55 eV on average (23% of their mean), always binding too strongly, and changes between like cases by 0.14 eV (38%). The other methods' errors in the energies were 20% in rev-vdW-DF2, 8% in vdW-DF2 and 8% in RPBE. For CO and NO alone r²SCAN+rVV10's error was 51%, and it put CO on another site on 4 of 5 metals where it is measured on top. None of those adsorbates had F or Xe. Against the RPA on its own structures, on Cu, Ru, Mo and TiN, r²SCAN+rVV10 bound molecules more strongly by 0.42 eV on average (44%, in 38 cases), and atoms and radicals by 0.45 eV (12%, in 17). rev-vdW-DF2 did so by 21% and 13%. In 70 random cases, two searches that were at least as thorough as this one differed by over 0.05 eV in five (by up to 1.2 eV, or about 50%), and in a sixth only one of them found a minimum with the molecule whole. So a lower structure is missed in a few per cent or more. In 25 cases, 1.3 to 2 times the area moved the energy by 0.02 eV on average (1%), and 0.19 at most. On ten metallic faces two more held layers moved CO's and O's energies by 0.06 eV on average (2%), and by 0.13 at most.", "outcome": "No start stayed whole when DFT relaxed it, even one that began with no bond to the surface, so there is no value for the whole adsorbate. The rest is for the lowest product of those starts or of the same at other sites, which needn't be the lowest that there is.", "energy_of_that_product_eV": {"r²SCAN+rVV10": -7.21, "rev-vdW-DF2": -6.93, "vdW-DF2": -7.48}, "agreement": "The 3 functionals agree on the sign. They span 0.55 eV, or 8% of r²SCAN+rVV10's value.", "in_r²SCAN+rVV10": {"geometry": {"about": "A bond here is a distance within 0.4 Å of the sum of two covalent radii, or 0.3 Å with H.", "binding": "It is split into Xe (with no bond to the surface) and 2 × F (bonded to the surface's Al). Within the adsorbate 2 Xe–F bonds opened.", "bonds_to_the_surface": {"adsorbate F (which had bonds to 1 Xe) to surface Al": {"ang": [1.68, 1.68], "bond_index_ICOBI": [0.56, 0.56]}}, "height_of_its_lowest_F_over_the_outermost_Al_ang": 2.05, "largest_move_in_the_slab_but_for_H_ang": {"Al": 0.38}, "shortest_distance_to_its_periodic_images_ang": 5.66}, "rVV10's_term_within_the_whole_eV": -0.13, "bader_charges_e": {"warning": "Some basins in these runs were ill defined or lay off the nuclei, so these charges are less sure than usual.", "net_on_the_adsorbate's_atoms": -1.82, "at_its_closest_bonds_before_and_after": {"adsorbate F (which had bonds to 1 Xe)": [-0.6, -0.91], "surface Al": [0.01, 1.07]}}, "dipole_of_the_free_adsorbate_debye": 0.0, "work_function_clean_and_covered_eV": [4.17, 4.83], "structure": {"about": "In Å, from the slab's nearest atom, with z along the outward normal.", "cell_ang": [[11.281, 0.0, 0.0], [-5.641, 9.77, 0.0], [0.0, 0.0, 28.0]], "adsorbate": ["Xe 0.10 -3.32 3.34", "F 0.00 -0.01 1.68", "F -2.81 -4.88 1.68"], "nearest_atoms_of_the_slab": ["Al 0.00 0.00 0.00", "Al -2.82 -4.88 0.00", "Al -2.84 0.00 -0.42", "Al -4.24 -2.42 -0.42", "Al -1.39 -7.33 -0.42", "Al 2.84 -0.01 -0.42", "Al -1.42 2.46 -0.42", "Al 0.01 -4.89 -0.44", "Al -5.66 -4.88 -0.42", "Al 1.43 -2.45 -0.44", "Al -1.43 -2.43 -0.47", "Al 1.40 2.45 -0.45"]}}, "as_the_other_functionals_relaxed_it": {"rev-vdW-DF2": {"lattice_longer_by_percent": 1.3, "bond_from_its_F_to_Al_ang": 1.69}, "vdW-DF2": {"lattice_longer_by_percent": 2.6, "bond_from_its_F_to_Al_ang": 1.7}}, "orbital_levels_from_the_vacuum_eV": {"about": "An empty level within 1.2 eV of the vacuum is left out.", "r²SCAN+rVV10": {"free_adsorbate": {"highest_filled": -8.55, "lowest_empty": -3.85}}}, "runs_below": "They are those on the slab with its adsorbate, and any that ran out of memory. The references' had like inputs, and are left out with their warnings. The first steps were stopped after six on purpose, which the DFT code can call a failure.", "run_times": ["relaxations with a learned potential, and not DFT (67 atoms): 6 s on one shared H100.", "search for poses with the learned potential PET-MAD-S 1.6.0 and D3 (67 atoms): 603 s on 16 vCPUs (AMD EPYC).", "r²SCAN+rVV10 first steps from several poses in the DFT code, 2 runs (67 atoms): 160 to 274 s each on 8 vCPUs (AMD EPYC, Intel Xeon).", "r²SCAN+rVV10 relaxation, 2 runs (67 atoms): 81 to 375 s each on 8 vCPUs (AMD EPYC, Intel Xeon).", "r²SCAN+rVV10 single point, 2 runs (67 atoms): 72 to 181 s each on 8 vCPUs (AMD EPYC, Intel Xeon).", "rev-vdW-DF2 relaxation (67 atoms): 98 s on 8 vCPUs (Intel Xeon).", "rev-vdW-DF2 single point (67 atoms): 53 s on 8 vCPUs (Intel Xeon).", "vdW-DF2 relaxation (67 atoms): 164 s on 8 vCPUs (Intel Xeon).", "vdW-DF2 single point (67 atoms): 34 s on 8 vCPUs (AMD EPYC)."]}